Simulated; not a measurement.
{"formula": "Ag9BS6", "space_group": "P1", "property": "refractive index and optical absorption", "method": {"name": "r²SCAN by independent particles, moved to HSE06's gap, without excitons, local fields, phonons or spin–orbit coupling", "program": "dft", "known_error": "In our tests on 54 crystals with direct gaps over 1.2 eV, it missed the refractive index measured below the gap by 3% on average, while Abbe numbers were about a quarter too high, and absorption near the edge was often only half the measured."}, "notes": ["Local fields, which are strong in a molecule or a molecular ion, would lower the index most along its bonds, and can halve the birefringence.", "The onsets share the error of HSE06's gap. In our tests on 80 compounds of Cu or Ag, HSE06 missed the measured gap by 0.35 eV on average, and was usually too narrow.", "The remaining notes are on the crystal's structure and ground state.", "r²SCAN puts Cu's and Ag's filled d levels too high, so such a compound's gap is typically 0.6 to 1.1 eV too narrow, and can close."], "caution": "Some of these results are doubtful; see the notes after them.", "values": {"refractive_index_at_long_wavelengths": 2.89, "electronic_permittivity": 8.33, "refractive_index_at_589_nm": 3.14, "refractive_index_at_589_nm_by_polarisation": {"at 23° from a": 3.09, "at 56° from b": 3.12, "at 17° from c": 3.23}, "birefringence_at_long_wavelengths": 0.045, "birefringence_at_589_nm": 0.134, "abbe_number": null, "onset_of_direct_absorption_at_1_per_μm_eV": 1.3, "onset_above_band_gap_eV": 0.1, "onset_of_direct_absorption_at_10_per_μm_eV": 2.48, "direct_absorption_at_589_nm_per_μm": 6.7, "efficiency_of_an_ideal_solar_cell_0.5_μm_thick_by_direct_absorption_percent": 29.9}, "structure": {"cell": {"a": 7.466, "b": 7.469, "c": 7.486, "alpha": 90.58, "beta": 119.22, "gamma": 119.44}, "sites": [["Ag", "1a", 0, 0, 0], ["Ag", "1a", 0.0145, 0.2612, 0.3816], ["Ag", "1a", 0.3261, 0.1055, 0.4981], ["Ag", "1a", 0.339, 0.3267, 0.8968], ["Ag", "1a", 0.4026, 0.7879, 0.3891], ["Ag", "1a", 0.5687, 0.5844, 0.6983], ["Ag", "1a", 0.7537, 0.389, 0.4617], ["Ag", "1a", 0.8292, 0.8147, 0.4182], ["Ag", "1a", 0.8626, 0.3636, 0.8887], ["B", "1a", 0.3856, 0.8637, 0.9057], ["S", "1a", 0.1652, 0.7628, 1.0017], ["S", "1a", 0.186, 0.7625, 0.5896], ["S", "1a", 0.3651, 0.3875, 0.3179], ["S", "1a", 0.5949, 0.7522, 1.0084], ["S", "1a", 0.6025, 0.1794, 0.0273], ["S", "1a", 0.8698, 0.1226, 0.6392]], "relaxed_in": "r²SCAN", "starting_structure": "a guess, made by putting other elements into another crystal's structure, and relaxing or resizing it with learned potentials"}, "ground_state": {"method": "r²SCAN", "program": "dft", "energy_above_hull_meV_per_atom": 0, "magnetic_order": "none"}, "notes_on_the_results": {"notes": ["Every transition is moved up by 0.55 eV, which makes the least direct gap 1.23 eV, as in HSE06. The band gap in HSE06 is 1.20 eV, and without phonons nothing is absorbed between the two.", "The transition across r²SCAN's least direct gap, at Γ, is weak: its Kane energy 2|p|²/m is 0.99 eV, as a mean over polarisations. The first transition at that point whose mean Kane energy is 1 eV or more lies 0.08 eV higher.", "Some polarisation reaches 1 per μm at 1.24 eV, and at 1.45 eV all of them do, a spread of 0.21 eV. The first polarisation lies at 51° from a and the last at 26° from c, 84° apart.", "Up to 8 eV, the mean ε₂, smoothed, has peaks of 8.0 at 3.6 eV and 8.2 at 5.8 eV.", "Light of 589 nm lies above the direct gap, so the index there is the real part of a complex one, which we haven't tested and which can change fast with the wavelength. The mean index rises by 0.1390 from 656 to 486 nm, for an Abbe number of 15.4, which doesn't count, since the crystal absorbs at or near those wavelengths.", "Sunlight (AM1.5G) offers 40.0 mA/cm² above the band gap of 1.20 eV, of which a film 500 nm thick on a mirror, with no reflection at its front, absorbs 36.0. With only the radiative loss of a perfect absorber with that gap, a film's efficiency would be 29.9%."]}, "run_times": {"this_property": ["HSE06 single point with band energies (16 atoms, 60 k-points, bands at 7 k-points): 73 s on 32 vCPUs (AMD EPYC).", "r²SCAN single point with independent-particle optics, 2 runs (16 atoms, 5×5×5 k-mesh): 38 s (1 k-point for the optics, 23 empty bands) and 12 min (59 empty bands) on 16 vCPUs (AMD EPYC).", "Together these used 4.1 vCPU-hours."]}}